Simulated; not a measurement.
{"formula": "SrMnZr2N4", "space_group": "Cmcm", "property": "plasma frequency and Fermi velocity", "method": {"name": "r²SCAN", "program": "The DFT code and BoltzTraP2 26.3.1", "known_error": "In our tests on 28 metals, its plasma frequencies missed the measured ones by 13% in the median and were mostly too high, most of all in the magnets Fe and FeSn, at 1.7 and 2.6 times the measured."}, "notes": ["BoltzTraP2 interpolated the bands from 399 irreducible k-points. The sums over the Fermi surface are at 300 K, without spin–orbit coupling. The plasma frequency is Drude's, unscreened. All electrons are taken to have one mean free path λ, which isn't calculated. Correlations that make electrons heavier are left out.", "These are the figures of the magnetic order that is given, and can change much with that order.", "The remaining notes are on the crystal's structure and ground state.", "r²SCAN can give a metal moments that are too large, or that the real one lacks, and can choose the wrong order."], "caution": "Some of these results are doubtful; see the notes after them.", "structure": {"cell": {"a": 3.311, "b": 11.251, "c": 11.435}, "sites": [["Sr", "4c", 0, 0.1001, 0.25], ["Mn", "4c", 0, 0.8322, 0.25], ["Zr", "8f", 0, 0.3664, 0.0475], ["N", "4a", 0, 0, 0], ["N", "4c", 0, 0.4239, 0.25], ["N", "8f", 0, 0.2599, 0.6051]], "relaxed_in": "r²SCAN", "starting_structure": "a calculated one from the Alexandria database"}, "values": {"plasma_frequency_eV": 1.37, "rms_fermi_velocity_1e5_m_per_s": 2.46, "resistivity_times_mean_free_path_1e-16_ohm_m2": 71.9, "lowest_plasma_frequency_eV": 0.98, "highest_plasma_frequency_eV": 1.81, "resistivity_times_mean_free_path_along_best_axis_1e-16_ohm_m2": 46.2, "resistivity_times_mean_free_path_along_worst_axis_1e-16_ohm_m2": 127}, "ground_state": {"method": "r²SCAN", "program": "dft", "energy_above_hull_meV_per_atom": 2, "magnetic_order": "antiferromagnetic"}, "notes_on_the_results": {"notes": ["The plasma frequency is 1.81 eV along a, 1.17 along b and 0.98 along c, with a root mean square of 1.37. On their own k-mesh, these sums have 0.16 states per eV and atom at the Fermi level.", "The resistivity times λ is 46.2 × 10⁻¹⁶ Ω m² along a, 82.1 along b and 127 along c, with a harmonic mean of 71.9.", "In this method it has few carriers, whose number rests on a slight overlap of the bands, so these figures are only rough.", "The remaining notes are on the crystal's structure and ground state.", "In its magnetic order, a distortion shifts atoms by up to 0.02 Å, which is averaged out in the structure that is given.", "The ground state's bands, in r²SCAN, touch or overlap only slightly, and that functional can close a real gap."]}, "run_times": {"this_property": ["r²SCAN single point with band energies, 5 runs (32 atoms, 288 k-points, spin-polarised): from 2.6 min (bands at 320 k-points) to 5.8 min (bands at 399 k-points) on 16 vCPUs, summing to 21 min.", "BoltzTraP2, band interpolation and Boltzmann transport, 3 runs (32 atoms): from 3 s (8 bands, 58 irreducible k-points) to 3 s (10 bands, 399 irreducible k-points) on 4 vCPUs, summing to 9 s.", "Together these used 5.6 vCPU-hours."]}}